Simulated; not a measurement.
{"formula": "Ac3CuAl2O9", "space_group": "P-3m1", "property": "band gap", "method": {"name": "HSE06, without phonons or spin–orbit coupling, but for the values that name the coupling", "program": "dft", "known_error": "In our tests on nine magnetic oxides of copper, HSE06's gap was always wider than the measured one, by 1.4 eV on average."}, "notes": ["Whether the gap is direct is judged in the zone of the magnetic cell, which is twice as large as the crystal's primitive cell and folds its bands.", "That is with the moments along c, and is only an estimate, since a magnet's band edges may be other states in the two methods.", "The remaining notes are on the crystal's structure and ground state.", "r²SCAN can choose the wrong magnetic order, or give one to a crystal that really has none."], "caution": "The crystal's structure or ground state is in some doubt; see the notes after the results.", "structure": {"cell": {"a": 5.492, "c": 6.736}, "sites": [["Cu", "1a", 0, 0, 0], ["Al", "2d", "1/3", "2/3", 0.341], ["Ac", "1b", 0, 0, 0.5], ["Ac", "2d", "1/3", "2/3", 0.8389], ["O", "3f", 0.5, 0, 0.5], ["O", "6i", 0.1704, 0.8296, 0.1715]], "relaxed_in": "r²SCAN", "starting_structure": "a calculated one from the Alexandria database"}, "values": {"band_gap_eV": 2.08, "gap_type": "indirect", "least_direct_gap_eV": 2.29, "band_gap_with_spin_orbit_eV": 2.07}, "ground_state": {"method": "r²SCAN", "program": "dft", "energy_above_hull_meV_per_atom": 32, "band_gap_eV": 0.86, "band_gap_with_spin_orbit_eV": 0.85, "magnetic_order": "antiferromagnetic"}, "notes_on_the_results": {"notes": ["The gap with spin–orbit coupling is HSE06's, less the 0.01 eV that the coupling takes from the gap in r²SCAN on this structure.", "The remaining notes are on the crystal's structure and ground state.", "A non-collinear magnetic order, of which none was calculated, is likely to be lower."]}, "run_times": {"this_property": ["HSE06 single point with band energies (30 atoms, 12 k-points, bands at 3 k-points, spin-polarised): 61 s on 32 vCPUs (Intel Xeon)."]}}